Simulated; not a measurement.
{"formula": "TlAg2AsCl6", "space_group": "R3", "property": "band gap", "method": {"name": "HSE06, without phonons or spin–orbit coupling, but for the values that name the coupling", "program": "dft", "known_error": "In our tests on 80 compounds of Cu or Ag, HSE06 missed the measured gap by 0.35 eV on average, and was usually too narrow."}, "notes": ["The change that spin–orbit coupling makes to the gap is from HSE06 made self-consistent with it.", "In our tests on five halides of Tl or Pb, HSE06's gap with the coupling was 0.4 to 1.0 eV narrower than the measured one.", "Coordinates of k are in the reciprocal axes of the conventional cell."], "structure": {"cell": {"a": 6.896, "c": 18.81}, "sites": [["Tl", "3a", 0, 0, 0], ["Ag", "3a", 0, 0, 0.1803], ["Ag", "3a", 0, 0, 0.7216], ["As", "3a", 0, 0, 0.528], ["Cl", "9b", 0.0059, 0.3159, 0.449], ["Cl", "9b", 0.0956, 0.7401, 0.2717]], "relaxed_in": "r²SCAN+rVV10", "starting_structure": "a calculated one from the Alexandria database"}, "values": {"band_gap_eV": 3.68, "gap_type": "indirect", "valence_top_at": "zone-boundary point k = (0, 0.5, 1)", "conduction_bottom_at": "Γ", "least_direct_gap_eV": 3.76, "least_direct_gap_at": "Γ", "band_gap_with_spin_orbit_eV": 3.57, "least_direct_gap_with_spin_orbit_eV": 3.64}, "ground_state": {"method": "r²SCAN+rVV10", "program": "dft", "energy_above_hull_meV_per_atom": 69, "band_gap_eV": 2.69, "band_gap_with_spin_orbit_eV": 2.6, "magnetic_order": "none"}, "notes_on_the_results": {"notes": ["The remaining notes are on the crystal's structure and ground state.", "The crystal's relaxation began in space group P1 with 10 atoms in the primitive cell, and ended within 0.03 Å of the higher symmetry of space group R3."]}, "run_times": {"this_property": ["HSE06 single point with band energies, 2 runs (10 atoms): 22 s (3×3×3 k-mesh, bands at 1 k-point) and 49 s (48 k-points, bands at 7 k-points) on 16 vCPUs (Intel Xeon).", "HSE06+SOC single point with band energies (10 atoms, 3×3×3 k-mesh, bands at 1 k-point): 4.4 min on 16 vCPUs (Intel Xeon).", "Together these used 89 vCPU-minutes."]}}